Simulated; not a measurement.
{"formula": "Ca2Ni4Ga3Sn", "space_group": "P-4m2", "property": "Bader charges", "method": {"name": "r²SCAN, with Bader's analysis of the density", "program": "our DFT code", "known_error": "In our tests on over 100 crystals, our DFT code's and VASP's mean charges of an element differed by 0.01 e in the median, and by about 0.3 e at most, in perchlorates, where our DFT code's match a calculation with all the electrons."}, "notes": ["Sites are numbered by element in the order of the structure's list, and are given only where an element's atoms differ by 0.05 e or more.", "A Bader charge is not an oxidation state: in a salt it's usually smaller, and in an alloy it also counts how the atoms share the space.", "Our own script averages the atoms' charges, and gives any maximum of the density on a bond between two like atoms of a non-metal or metalloid to those atoms.", "Electrons between the atoms, as in an electride, count as an atom's unless the density has a maximum there.", "The values leave out spin–orbit coupling."], "values": {"mean_charges_e": {"Ca": 1.41, "Ni": -0.62, "Ga": -0.11, "Sn": -0.03}, "charges_of_unlike_sites_e": {"Ni1": -0.5, "Ni2": -0.5, "Ni3": -0.73, "Ga1": -0.02, "Ga2": -0.15}, "mean_basin_volumes_Å3": {"Ca": 13.5, "Ni": 17.3, "Ga": 17.9, "Sn": 22.3}}, "structure": {"cell": {"a": 4.203, "c": 9.74}, "sites": [["Ca", "2g", 0, 0.5, 0.2356], ["Ni", "1a", 0, 0, 0], ["Ni", "1b", 0.5, 0.5, 0], ["Ni", "2g", 0, 0.5, 0.6413], ["Ga", "1c", 0.5, 0.5, 0.5], ["Ga", "2g", 0, 0.5, 0.8849], ["Sn", "1d", 0, 0, 0.5]], "relaxed_in": "r²SCAN", "starting_structure": "a calculated one from the Alexandria database"}, "ground_state": {"method": "r²SCAN", "program": "our DFT code", "energy_above_hull_meV_per_atom": 87, "magnetic_order": "none"}, "run_times": {"this_property": ["Our DFT code, r²SCAN single point with Bader charges (10 atoms, 576 k-points): 58 s on 4 vCPUs (Intel Xeon)."]}}